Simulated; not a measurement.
{"formula": "Ba3SnTeS4", "space_group": "Cmcm", "property": "phonon spectrum", "method": {"name": "harmonic phonons by finite displacements in r²SCAN+rVV10", "program": "The DFT code for the forces and phonopy 4.13 for the interpolation, with our own scripts for the force constants and sums", "known_error": "In our tests of r²SCAN on insulators without moments, the highest optical frequency at Γ, without any longitudinal shift, was typically 1.3% from the measured one (91 crystals) and the entropy at 298 K 1.2% (62), with nine in ten within about 6 and 4%, but one soft polar mode was 30% too low."}, "notes": ["The force constants are from frozen waves at 6 distinct wavevectors, on a superlattice that is at least 13 Å across.", "The LO–TO splitting is from Born charges and ε∞ found by perturbation theory with r²SCAN.", "The optical frequencies at Γ are without the shift of the longitudinal modes.", "The sums over the modes are given whether or not the crystal survives to each temperature, and leave out anharmonicity and thermal expansion.", "An instability between the calculated wavevectors could be missed, as could a weak one to a uniform strain.", "The Debye temperature is that of a Debye spectrum with the same mean frequency, and can lie far from the usual one, which rests on the sound waves.", "The dispersion's lines are in the reciprocal axes of the conventional cell, and run from Γ up to the wave that doubles the primitive cell. A point with * is interpolated, which is least sure for the lowest branches, and can make a real mode imaginary. At ζ = 0 the longitudinal modes have their shift for that direction.", "Wavevectors q are in the reciprocal axes of the conventional cell. After ≡ comes the shortest equivalent one.", "The values leave out spin–orbit coupling.", "The remaining notes are on the crystal's structure and ground state.", "The gap in r²SCAN+rVV10 is typically 20 to 30% too narrow, by our tests.", "With spin–orbit coupling a gap in r²SCAN+rVV10 is usually too narrow, so it needn't be nearer the real one than the gap without."], "caution": "Some of these results are doubtful; see the notes after them.", "values": {"has_imaginary_modes": null, "highest_frequency_cm-1": 415, "optical_frequencies_at_gamma_cm-1": [22, 28, 34, 43, 47, 54, 58, 58, 60, 63, 67, 67, 69, 69, 70, 82, 84, 84, 85, 90, 92, 94, 95, 96, 97, 97, 100, 104, 105, 112, 112, 122, 134, 136, 140, 144, 146, 152, 158, 161, 177, 187, 187, 370, 370, 387, 388, 388, 395, 400, 400], "highest_longitudinal_frequency_at_gamma_cm-1": 412, "frequencies_at_zone_boundary_cm-1": {"q = (1, 0, 0) ≡ (0, 1, 0)": [11, 31, 34, 36, 37, 43, 46, 47, 53, 54, 56, 59, 60, 64, 64, 66, 72, 74, 77, 82, 84, 85, 89, 90, 92, 92, 93, 97, 98, 102, 102, 114, 117, 119, 122, 130, 140, 141, 145, 147, 160, 161, 167, 181, 183, 206, 370, 370, 384, 389, 390, 392, 399, 415], "q = (0, 0, 1/2)": [20, 20, 38, 38, 44, 44, 52, 52, 56, 56, 58, 58, 61, 61, 62, 62, 74, 74, 77, 77, 84, 84, 91, 91, 95, 95, 95, 95, 97, 97, 106, 106, 119, 119, 131, 131, 133, 133, 146, 146, 162, 162, 180, 180, 185, 185, 370, 370, 388, 388, 394, 394, 409, 409], "q = (1, 0, 1/2) ≡ (0, 1, 1/2)": [27, 27, 28, 28, 39, 39, 46, 46, 46, 46, 62, 62, 67, 67, 73, 73, 76, 76, 82, 82, 88, 88, 90, 90, 94, 94, 97, 97, 99, 99, 103, 103, 115, 115, 129, 129, 132, 132, 146, 146, 153, 153, 177, 177, 193, 193, 370, 370, 384, 384, 391, 391, 411, 411], "q = (1/2, 1/2, 0)": [34, 38, 40, 45, 45, 48, 54, 55, 56, 63, 63, 64, 64, 67, 69, 72, 73, 74, 77, 77, 82, 88, 90, 92, 95, 99, 99, 101, 102, 108, 110, 111, 124, 130, 133, 135, 145, 146, 150, 150, 158, 163, 167, 168, 173, 180, 375, 377, 387, 389, 391, 400, 400, 405], "q = (1/2, 1/2, 1/2)": [42, 42, 45, 45, 51, 51, 54, 54, 57, 57, 65, 65, 67, 67, 73, 73, 75, 75, 80, 80, 88, 88, 90, 90, 96, 96, 99, 99, 102, 102, 107, 107, 129, 129, 132, 132, 143, 143, 152, 152, 157, 157, 168, 168, 177, 177, 376, 376, 387, 387, 393, 393, 409, 409]}, "dispersion_cm-1": {"(ζ, 0, 0)": {"ζ = 0": [0, 0, 0, 22, 28, 34, 47, 54, 55, 58, 58, 60, 67, 67, 69, 69, 70, 73, 82, 84, 84, 85, 92, 92, 95, 96, 97, 97, 100, 104, 105, 112, 112, 113, 122, 134, 136, 140, 146, 152, 158, 161, 169, 177, 187, 187, 370, 387, 387, 388, 388, 395, 400, 400], "ζ = 1/2*": [29, 38, 43, 45, 47, 50, 54, 55, 56, 61, 62, 65, 66, 68, 70, 71, 71, 72, 73, 81, 84, 88, 89, 93, 94, 95, 99, 102, 103, 110, 110, 111, 125, 130, 132, 135, 145, 145, 150, 150, 159, 162, 167, 169, 172, 179, 375, 377, 386, 389, 392, 400, 400, 405], "ζ = 1": [11, 31, 34, 36, 37, 43, 46, 47, 53, 54, 56, 59, 60, 64, 64, 66, 72, 74, 77, 82, 84, 85, 89, 90, 92, 92, 93, 97, 98, 102, 102, 114, 117, 119, 122, 130, 140, 141, 145, 147, 160, 161, 167, 181, 183, 206, 370, 370, 384, 389, 390, 392, 399, 415]}, "(0, ζ, 0)": {"ζ = 0": [0, 0, 0, 22, 28, 34, 43, 47, 54, 58, 58, 61, 63, 67, 67, 69, 69, 70, 82, 84, 84, 85, 90, 92, 94, 95, 96, 97, 100, 103, 104, 105, 112, 122, 134, 136, 138, 140, 144, 146, 152, 161, 164, 177, 187, 208, 370, 370, 387, 388, 388, 395, 400, 412], "ζ = 1/2*": [15, 20, 26, 30, 32, 34, 47, 48, 52, 57, 59, 60, 60, 62, 67, 68, 70, 74, 77, 83, 84, 87, 90, 91, 92, 94, 96, 96, 100, 100, 106, 107, 113, 122, 129, 132, 140, 141, 145, 146, 156, 160, 166, 180, 184, 207, 369, 371, 385, 389, 389, 393, 400, 414], "ζ = 1": [11, 31, 34, 36, 37, 43, 46, 47, 53, 54, 56, 59, 60, 64, 64, 66, 72, 74, 77, 82, 84, 85, 89, 90, 92, 92, 93, 97, 98, 102, 102, 114, 117, 119, 122, 130, 140, 141, 145, 147, 160, 161, 167, 181, 183, 206, 370, 370, 384, 389, 390, 392, 399, 415]}, "(0, 0, ζ)": {"ζ = 0": [0, 0, 0, 22, 28, 34, 43, 47, 54, 58, 58, 60, 63, 67, 67, 69, 69, 70, 82, 84, 85, 86, 90, 92, 94, 95, 96, 97, 97, 100, 104, 112, 112, 119, 122, 134, 140, 144, 146, 149, 158, 161, 177, 180, 187, 187, 370, 370, 387, 388, 395, 400, 400, 411], "ζ = 1/4*": [6, 19, 30, 35, 36, 37, 45, 46, 51, 55, 59, 60, 61, 65, 67, 69, 72, 73, 80, 80, 83, 89, 89, 91, 91, 94, 96, 96, 98, 99, 106, 110, 115, 119, 125, 130, 137, 143, 145, 146, 160, 162, 177, 182, 184, 187, 370, 370, 388, 388, 395, 395, 405, 411], "ζ = 1/2": [20, 20, 38, 38, 44, 44, 52, 52, 56, 56, 58, 58, 61, 61, 62, 62, 74, 74, 77, 77, 84, 84, 91, 91, 95, 95, 95, 95, 97, 97, 106, 106, 119, 119, 131, 131, 133, 133, 146, 146, 162, 162, 180, 180, 185, 185, 370, 370, 388, 388, 394, 394, 409, 409]}}, "density_of_states": {"bin_width_cm-1": 25, "percent_of_modes": [1, 11, 20, 19, 11, 10, 8, 4, 0, 0, 0, 0, 0, 0, 3, 9, 4]}, "mean_frequency_cm-1": 139, "mean_frequency_by_element_cm-1": {"Ba": 75, "Sn": 160, "Te": 81, "S": 197}, "debye_temperature_of_the_mean_frequency_K": 267, "widest_gap_cm-1": 161, "branch_groups": [{"branches": 46, "range_cm-1": [0, 208], "kinetic_energy_percent": {"Ba": 39, "S": 37, "Te": 13, "Sn": 10}}, {"branches": 8, "range_cm-1": [369, 415], "kinetic_energy_percent": {"S": 85, "Sn": 15}}], "zero_point_energy_meV_per_atom": 25.9, "vibrational_free_energy_meV_per_atom": {"50 K": 24, "100 K": 17, "200 K": -10, "298 K": -48, "600 K": -209, "1000 K": -482}, "vibrational_entropy_J_per_K_mol_atoms": {"50 K": 8.0, "100 K": 18.7, "200 K": 32.9, "298 K": 42.1, "600 K": 59.0, "1000 K": 71.6}, "isochoric_heat_capacity_J_per_K_mol_atoms": {"50 K": 12.1, "100 K": 18.3, "200 K": 22.3, "298 K": 23.6, "600 K": 24.6, "1000 K": 24.8}, "isochoric_specific_heat_at_298_K_J_per_g_K": 0.27, "mean_on_site_force_constant_N_per_m": {"Ba": 53, "Sn": 282, "Te": 55, "S": 104}, "rms_displacement_along_one_axis_at_298_K_Å": null, "rms_displacement_along_one_axis_at_0_K_Å": null, "rms_displacement_by_axis_at_298_K_Å": null}, "structure": {"cell": {"a": 6.968, "b": 16.442, "c": 9.795}, "sites": [["Ba", "4c", 0, 0.0498, 0.25], ["Ba", "8f", 0, 0.3456, 0.0164], ["Sn", "4c", 0, 0.8162, 0.25], ["Te", "4c", 0, 0.504, 0.25], ["S", "8f", 0, 0.1068, 0.5475], ["S", "8g", 0.2264, 0.2313, 0.25]], "relaxed_in": "r²SCAN+rVV10", "starting_structure": "a calculated one from the Open Quantum Materials Database"}, "ground_state": {"method": "r²SCAN+rVV10", "program": "dft", "energy_above_hull_meV_per_atom": 10, "magnetic_order": "none"}, "notes_on_the_results": {"notes": ["The zone's boundary is listed only where a wave doubles the cell. The softest mode there has 58% of its kinetic energy on Ba, 22% on S and 19% on Te, and moves the atoms mostly along a.", "A mode at Γ or on the zone's boundary is too soft, beside the calculation's noise, to be sure of its frequency or that it's real, so the displacements are unsettled and may be far off, and the sums at 50 to 200 K are less sure than the rest."]}, "run_times": {"this_property": ["r²SCAN+rVV10 single point (18 atoms, 48 k-points): 29 s on 4 vCPUs (AMD EPYC).", "r²SCAN+rVV10 single point, 75 runs: from 14 s (18 atoms, 48 k-points) to 37 s (36 atoms, 24 k-points) on 16 vCPUs (AMD EPYC), summing to 33 min.", "r²SCAN DFPT permittivity and Born charges with their ground state (18 atoms, 36 k-points, further k-points of its own for the field's response): 70 s on 16 vCPUs (AMD EPYC).", "phonopy, phonon spectrum and thermal properties from given force constants (18 atoms): 4 s on 4 vCPUs (AMD EPYC).", "phonopy, phonon density of states from given force constants (18 atoms): 2 s on 4 vCPUs (AMD EPYC).", "phonopy, phonon dispersion from given force constants (18 atoms): 2 s on 4 vCPUs (AMD EPYC).", "Together these used 9.1 vCPU-hours."]}}